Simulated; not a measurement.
{"what": "The passage of one Rh atom through monolayer 1T-HfS₂ with one S vacancy in the upper face.", "series": ["Metals through monolayer 1T-HfS₂ with one S vacancy in the upper face (the metal changes)", "Rh through openings in monolayer 1T-HfS₂ (the opening changes)", "Rh through sheets with one chalcogen vacancy in the upper face (the sheet changes)"], "method": "Plane-wave PAW DFT in our DFT code, with a smooth cutoff about 450 eV, Gaussian smearing of 0.01 eV, a dipole correction and a search for lower electronic states at each minimum and top. Structures, and every value that names no other method, are from r²SCAN+rVV10 on Γ alone, at its own lattice constant. The values of HSE06+rVV10, rev-vdW-DF2, RPBE are single points at those structures, and not their own minima or saddles. HSE06's rVV10 has our DFT code's own fitted damping. RPBE has no dispersion. Each value under energies includes the change that r²SCAN+rVV10 gave on a Γ-centred 3×3 k-mesh. The periodic cell is neutral, with one guest, and the sheet free-standing, with no substrate, metal film or field. Energies are static, with no zero-point or thermal terms, and with collinear spin and no spin–orbit coupling.", "search": "The learned potential PET-MAD-S 1.6 proposed the structures: it dropped the atom on up to ten spots of each face (or of one, where they're alike) and put it at 16 random places in the sheet, all within 2.7 Å of the defect's middle, and relaxed 15 ways through, of which 1 had its minima relaxed in DFT. The minima and tops given here were then relaxed in r²SCAN+rVV10, with every atom free and the cell fixed, the tops by a climbing elastic band. The atom was also dropped into the widest channel in r²SCAN+rVV10 itself. The path is the lowest over all those hops, which may be joined through copies by symmetry. Hops that looked far lower than the highest weren't climbed. No path was tried on which the atom stays behind in place of one of the sheet's, so a lower route may exist. The landings and the path were chosen on the coarser k-mesh. In choosing the deepest minimum, one more within 0.15 eV of the lowest was also compared on the finer one.", "lab_check": "The barriers are unchecked, as we found no measured one for a metal's passage through a known opening. Against related measurements, mostly on supported sheets or bulk crystals, r²SCAN+rVV10 missed two of our marks. Taking a top under the free atom's energy plus 0.3 eV as passable, it gave 4 of 5 reported outcomes (3 of them inferred with DFT's help), but not the only one that was blocked, Au at bilayer silica. For K on graphene it gave a binding 46% (0.46 eV) stronger, and a height just over 7% lower, than those on graphite, against marks of 25% and 7%. It met our marks on 6 bond lengths in graphene's holes (1.2% off on average; 4 are EXAFS fits of N-doped carbon powders) and on adatoms' sites and magnetism (5 of 6 right, but not Co's site).", "known_errors": "The search can miss a lower path or minimum. A second one, with other random starts and twice the effort, moved 5 of 58 random cases' barriers by over 0.1 eV: one down by 0.4 eV (53%), and four up by 8 to 14%. Another learned potential led DFT to a barrier over 0.1 eV lower in 2 of 27 (by 4 to 5%), and to such a deeper minimum in 1 of 28 (by 7% of its binding). Cells about twice as large moved 10 barriers by 0.05 eV on average (1.5% of their mean, but 45% of the smallest), and their binding energies by up to 7%, though the cases that depend most on the k-mesh weren't among them. In 4 cases VASP, on the same structures, differed by up to 0.02 eV in the barrier (at most 8%) and up to 0.13 eV in the binding energy (29% of that one).", "definitions": "A minimum counts if the guest has pulled none of the sheet's atoms from its place and lies within 3.5 Å of the defect's axis, or else only where no other was found. A landing is the lowest such one that an atom dropped from that side relaxed into, which can lie within the sheet, or at which the proposed paths stopped at over 1.9 Å from the middle on that side, if the way from there has the same top. A barrier is the path's top over that landing, so it leaves out the energy to get away again afterwards. The binding energy is the free atom's and the empty sheet's, less that of the deepest minimum that counts, which needn't lie on the path. A height is over the sheet's middle plane, as that lies about the atom. The solid metal is fcc Rh.", "doubts": ["Some of these results are doubtful; see the notes after them."], "empty_sheet": {"cell": "Hf16S31", "unstrained_lattice_constant_A": 3.633, "faces_are_alike": false, "widest_straight_channel_radius_to_the_nuclei_A": 2.03, "cell_moment_muB": {"r²SCAN+rVV10": 0.0, "HSE06+rVV10": 0.0, "rev-vdW-DF2": 0.0, "RPBE": 0.0}, "highest_filled_and_lowest_empty_level_from_the_upper_vacuum_eV": {"r²SCAN+rVV10": [-5.13, -4.97], "HSE06+rVV10": [-5.17, -4.81]}, "about": "This is the lowest form that was found from starts near the plain cut. One whose atoms have hopped to other sites could be lower.", "largest_move_as_the_opening_relaxed_A": 0.41}, "free_atom_moment_muB": {"r²SCAN+rVV10": 3.0, "HSE06+rVV10": 3.0, "rev-vdW-DF2": 3.0, "RPBE": 3.0}, "energies": {"barrier_from_above_eV": {"r²SCAN+rVV10": 1.42, "HSE06+rVV10": 1.36, "rev-vdW-DF2": 1.36, "RPBE": 1.63}, "barrier_from_below_eV": {"r²SCAN+rVV10": 1.41, "HSE06+rVV10": 1.48, "rev-vdW-DF2": 1.45, "RPBE": 1.68}, "binding_energy_eV": {"r²SCAN+rVV10": 5.51, "HSE06+rVV10": 5.15, "rev-vdW-DF2": 5.63, "RPBE": 4.61}, "top_over_the_free_atom_eV": {"r²SCAN+rVV10": -4.08, "HSE06+rVV10": -3.79, "rev-vdW-DF2": -4.27, "RPBE": -2.99}, "deepest_minimum_over_the_solid_metal_eV": {"r²SCAN+rVV10": 0.28}, "top_over_the_solid_metal_eV": {"r²SCAN+rVV10": 1.7}, "deepest_minimum_over_an_adatom_on_the_perfect_sheet_eV": {"r²SCAN+rVV10": -1.31, "HSE06+rVV10": -1.21, "rev-vdW-DF2": -0.99, "RPBE": -1.0}, "top_over_an_adatom_on_the_perfect_sheet_eV": {"r²SCAN+rVV10": 0.12, "HSE06+rVV10": 0.15, "rev-vdW-DF2": 0.37, "RPBE": 0.63}}, "agreement": {"barrier_from_above": "The 4 functionals span 0.27 eV (19% of r²SCAN+rVV10's value), and agree on the sign.", "binding_energy": "The 4 functionals span 1.02 eV (19% of r²SCAN+rVV10's value), and agree on the sign.", "top_over_the_free_atom": "The 4 functionals span 1.28 eV (31% of r²SCAN+rVV10's value), and agree on the sign."}, "rates": {"about": "log₁₀ of the passages a second of an atom at the upper landing, by Arrhenius's law with an assumed, and not calculated, attempt frequency of 10¹³ per second. It leaves out getting away on the far side, and the atom's leaving by easier ways.", "at_100_C": {"r²SCAN+rVV10": -6.2, "HSE06+rVV10": -5.4, "rev-vdW-DF2": -5.4, "RPBE": -9.0, "spread_in_decades": 3.6}, "at_400_C": {"r²SCAN+rVV10": 2.4, "HSE06+rVV10": 2.8, "rev-vdW-DF2": 2.8, "RPBE": 0.8, "spread_in_decades": 2.0}}, "landing_from_above": {"height_A": 1.52, "nearest_neighbours_A": {"Hf": [2.57, 2.57, 2.57]}, "guest_hirshfeld_moment_muB": 0.24, "guest_bader_charge_e": -0.68, "largest_move_of_a_sheet_atom_A": 0.4, "cell_moment_muB": {"r²SCAN+rVV10": 1.0, "HSE06+rVV10": 1.0, "rev-vdW-DF2": 1.0, "RPBE": 1.0}, "highest_filled_and_lowest_empty_level_from_the_upper_vacuum_eV": {"r²SCAN+rVV10": [-6.59, -6.04], "HSE06+rVV10": [-6.81, -5.79]}}, "landing_from_below": {"height_A": -1.46, "nearest_neighbours_A": {"S": [2.29, 2.29, 2.29], "Hf": [2.67, 2.68, 2.68]}, "guest_hirshfeld_moment_muB": 0.0, "guest_bader_charge_e": -0.4, "largest_move_of_a_sheet_atom_A": 0.33, "cell_moment_muB": {"r²SCAN+rVV10": 1.0, "HSE06+rVV10": 1.0, "rev-vdW-DF2": 1.0, "RPBE": 1.0}, "about_the_moments": "On the finer k-mesh r²SCAN+rVV10 gives the cell 0.56 μB, so these moments, and the splitting of any levels, come partly from the coarser one.", "highest_filled_and_lowest_empty_level_from_the_upper_vacuum_eV": {"r²SCAN+rVV10": [-5.22, -5.08], "HSE06+rVV10": [-5.25, -4.93]}}, "top_of_the_path": {"height_A": 0.03, "nearest_neighbours_A": {"Hf": [2.45, 2.45, 2.45], "S": [2.56, 2.56, 2.56]}, "guest_hirshfeld_moment_muB": 0.2, "guest_bader_charge_e": -0.55, "largest_move_of_a_sheet_atom_A": 0.14, "cell_moment_muB": {"r²SCAN+rVV10": 1.0, "HSE06+rVV10": 1.0, "rev-vdW-DF2": 1.0, "RPBE": 1.0}, "highest_filled_and_lowest_empty_level_from_the_upper_vacuum_eV": {"r²SCAN+rVV10": [-5.35, -5.13], "HSE06+rVV10": [-5.38, -4.99]}, "energy_of_bending_the_sheet_alone_eV": 0.74}, "path": {"about": "From above to below, in r²SCAN+rVV10, without the finer mesh. Energies count from the landing from above, and the images' include the smearing's entropy.", "steps": [{"minimum_eV": 0.0, "height_A": 1.52, "nearest_neighbours_A": {"Hf": [2.57, 2.57, 2.57]}}, {"hop": "climbed", "top_eV": 1.42, "images_height_A": [1.52, 1.26, 0.91, 0.51, 0.03, -0.7, -1.26, -1.46], "images_eV": [0.0, 0.25, 0.82, 1.28, 1.42, 0.63, 0.01, -0.1], "images_cell_moment_muB": [1.0, 1.0, 1.0, 1.0, 1.0, 1.0, 1.0, 1.0]}, {"minimum_eV": -0.1, "height_A": -1.46, "nearest_neighbours_A": {"S": [2.29, 2.29, 2.29], "Hf": [2.67, 2.68, 2.68]}}], "crosses_this_far_from_the_axis_A": 0.0}, "structures": {"about": "Cartesian positions in Å, from r²SCAN+rVV10, of the guest and of 24 of the sheet's atoms about its way.", "cell": [[14.533, 0.0, 0.0], [-7.267, 12.586, 0.0], [0.0, 0.0, 17.0]], "empty": ["Hf -2.09 1.21 -0.27", "S -1.76 -1.01 -1.39", "S -1.82 3.06 1.38", "S -3.79 2.19 -1.58", "Hf 0.00 -2.41 -0.27", "S 1.74 -3.10 1.38", "S 0.00 -4.37 -1.58", "Hf 2.09 1.21 -0.27", "S 3.56 0.04 1.38", "S 1.76 -1.01 -1.39", "Hf 0.00 4.20 0.01", "S 1.82 3.06 1.38", "S 0.00 2.03 -1.39", "S -1.83 5.25 -1.41", "Hf 3.64 -2.10 0.01", "S 3.63 -4.21 -1.41", "S 5.46 -1.04 -1.41", "S 3.79 2.19 -1.58", "S 1.83 5.25 -1.41", "S -3.56 0.04 1.38", "S -5.46 -1.04 -1.41", "Hf -3.64 -2.10 0.01", "S -1.74 -3.10 1.38", "S -3.63 -4.21 -1.41"], "landing_from_above": ["Rh 0.00 0.00 1.41", "Hf -1.76 1.02 -0.17", "S -1.87 -1.08 -1.59", "S -1.77 3.06 1.40", "S -3.68 2.12 -1.44", "Hf 0.00 -2.03 -0.16", "S 1.77 -3.06 1.40", "S 0.00 -4.24 -1.44", "Hf 1.76 1.02 -0.17", "S 3.53 0.00 1.40", "S 1.87 -1.08 -1.59", "Hf 0.00 4.19 -0.04", "S 1.77 3.06 1.40", "S 0.00 2.16 -1.59", "S -1.84 5.25 -1.41", "Hf 3.63 -2.10 -0.04", "S 3.63 -4.22 -1.41", "S 5.47 -1.03 -1.41", "S 3.67 2.12 -1.44", "S 1.85 5.25 -1.41", "S -3.53 0.00 1.40", "S -5.47 -1.03 -1.41", "Hf -3.63 -2.10 -0.03", "S -1.76 -3.06 1.40", "S -3.62 -4.22 -1.41"], "landing_from_below": ["Rh 0.00 0.00 -1.62", "Hf -2.02 1.17 -0.31", "S -1.99 -1.15 -1.59", "S -1.81 3.02 1.36", "S -3.78 2.18 -1.57", "Hf 0.00 -2.33 -0.31", "S 1.71 -3.08 1.36", "S 0.00 -4.37 -1.57", "Hf 2.02 1.17 -0.31", "S 3.52 0.06 1.36", "S 1.99 -1.15 -1.59", "Hf 0.00 4.17 -0.01", "S 1.81 3.02 1.36", "S 0.00 2.29 -1.59", "S -1.84 5.29 -1.37", "Hf 3.61 -2.09 -0.01", "S 3.66 -4.24 -1.37", "S 5.51 -1.05 -1.37", "S 3.78 2.18 -1.57", "S 1.84 5.29 -1.37", "S -3.52 0.05 1.36", "S -5.51 -1.05 -1.37", "Hf -3.62 -2.09 -0.01", "S -1.71 -3.08 1.36", "S -3.66 -4.24 -1.37"], "top_of_the_path": ["Rh 0.00 0.00 -0.02", "Hf -2.12 1.22 -0.13", "S -1.85 -1.06 -1.43", "S -1.86 3.15 1.43", "S -3.81 2.20 -1.56", "Hf 0.00 -2.45 -0.13", "S 1.80 -3.19 1.43", "S 0.00 -4.40 -1.56", "Hf 2.12 1.22 -0.13", "S 3.66 0.04 1.43", "S 1.85 -1.06 -1.43", "Hf 0.00 4.16 0.01", "S 1.86 3.15 1.43", "S 0.00 2.13 -1.43", "S -1.82 5.26 -1.41", "Hf 3.60 -2.08 0.01", "S 3.65 -4.21 -1.41", "S 5.47 -1.06 -1.41", "S 3.82 2.20 -1.56", "S 1.82 5.26 -1.41", "S -3.66 0.04 1.43", "S -5.47 -1.06 -1.41", "Hf -3.60 -2.08 0.01", "S -1.80 -3.19 1.43", "S -3.65 -4.21 -1.41"]}, "notes_on_the_results": {"doubts": ["The finer k-mesh moved r²SCAN+rVV10's binding energy from 5.21 to 5.51 eV, so it probably depends on the cell's size too."]}, "run_times": ["relaxation with r²SCAN+rVV10 in our DFT code (3 atoms): 8 s on 8 vCPUs (AMD EPYC).", "starting structures, relaxed by the learned potential PET-MAD-S 1.6 (47 atoms): 39 s on 4 vCPUs (AMD EPYC).", "r²SCAN+rVV10 relaxations in our DFT code, with searches for lower electronic states, 23 runs (47 to 48 atoms): 51 to 369 s each on 16 vCPUs (AMD EPYC, Intel Xeon, Intel Xeon Platinum 8259CL).", "a search for resting places and paths, by the learned potential PET-MAD-S 1.6 (48 atoms): 795 s on 8 vCPUs (AMD EPYC).", "r²SCAN+rVV10 climbing elastic band in our DFT code, with a search for lower electronic states at its top (48 atoms): 830 s on 16 vCPUs (AMD EPYC).", "single points in our DFT code, with searches for lower electronic states, by r²SCAN+rVV10, rev-vdW-DF2, RPBE, 6 runs (1 to 48 atoms): 60 to 529 s each on 16 vCPUs (AMD EPYC, AMD EPYC 9755, Intel Xeon).", "HSE06+rVV10 single point in our DFT code, started from r²SCAN+rVV10's, with searches for lower electronic states, 5 runs (1 to 48 atoms): 14 to 47 s each on one H200.", "single points in our DFT code, with searches for lower electronic states, by r²SCAN+rVV10 (47 atoms): 69 s on 16 vCPUs (AMD EPYC).", "r²SCAN+rVV10 relaxation of the solid metal in our DFT code (1 atoms): 10 s on 8 vCPUs (AMD EPYC)."]}